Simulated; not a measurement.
{"formula": "GaPO4", "space_group": "I-4", "property": "orbital make-up of the electronic states", "method": {"name": "r²SCAN, with Löwdin's projections of the states", "program": "our DFT code", "known_error": "In our tests on 61 crystals, our DFT code and VASP agreed within 0.05 eV on a centre and 1 point on a share nine times in ten, but another choice of orbitals often changes a share by 10 to 60% of itself, and typically moves a centre by 0.1 eV, or by 0.3 for an early metal's d and 0.7 for a metal's p."}, "notes": ["Our DFT code projects the states on free atoms' orbitals, made orthogonal by Löwdin's method, and our own script averages over energy, so counts and shares are approximate.", "A shell's centre is the mean energy of the middle 80% of its filled states, over all its element's atoms, and its marks are the means around their 10% and 90% points. Its count includes its share of the bonds, so a formally empty shell has one too.", "What a shell has below the lowest energy that is counted, as in the 2s bands of N, O and F, is left out, so its count can be short.", "Energies are from the valence-band top, and states are counted down to −12 eV, or −17 for Ga 4s. A shell may have gaps between its marks, so its centre is a mean and needn't be a level. Weight in a distant band can pull a mark far out, and the centre too.", "The shares of the highest filled and the lowest empty state are means over any states that are degenerate with them. Those within 0.3 eV can differ, since a flatter band nearby can outweigh that state.", "The remaining notes are on the crystal's structure and ground state.", "The gap in r²SCAN is typically 20 to 30% too narrow, by our tests."], "caution": "Some of these results are doubtful; see the notes after them.", "values": {"filled_shells": {"Ga 4s": {"electrons_per_atom": 0.5, "centre_eV": -6.96, "lower_mark_eV": -8.5, "upper_mark_eV": -3.2}, "Ga 4p": {"electrons_per_atom": 0.8, "centre_eV": -4.18, "lower_mark_eV": -6.8, "upper_mark_eV": -1.6}, "P 3p": {"electrons_per_atom": 1.0, "centre_eV": -4.6, "lower_mark_eV": -6.3, "upper_mark_eV": -2.2}, "O 2p": {"electrons_per_atom": 5.0, "centre_eV": -2.27, "lower_mark_eV": -6.1, "upper_mark_eV": -0.2}}, "shares_within_0.3_eV_of_the_valence_band_top_percent": {"O 2p": 97, "Ga 4p": 1, "the rest": 2}, "shares_within_0.3_eV_of_the_conduction_band_bottom_percent": {"Ga 4s": 48, "O 2p": 10, "Ga 4p": 5, "P 3p": 1, "the rest": 37}, "shares_of_the_highest_filled_state_percent": {"O 2p": 98, "the rest": 2}, "shares_of_the_lowest_empty_state_percent": {"Ga 4s": 51, "O 2p": 9, "the rest": 40}}, "structure": {"cell": {"a": 4.906, "c": 7.413}, "sites": [["Ga", "2a", 0, 0, 0], ["P", "2c", 0, 0.5, 0.25], ["O", "8g", 0.1365, 0.2793, 0.1344]], "relaxed_in": "r²SCAN", "starting_structure": "a calculated one from the Alexandria database"}, "ground_state": {"method": "r²SCAN", "program": "our DFT code", "energy_above_hull_meV_per_atom": 7, "magnetic_order": "none"}, "notes_on_the_results": {"notes": ["The rest of the states lies in shells that aren't named, such as most elements' outer s, or in no orbital, as between the atoms. At the lowest empty state it is so large that the named shells are a poor description.", "The remaining notes are on the crystal's structure and ground state.", "The crystal lies 7 meV per atom above another structure of this formula, a measured one (COD 1518035) in space group P3_121."]}, "run_times": {"this_property": ["Our DFT code, r²SCAN single point with density of states (6 atoms, 7×7×7 k-mesh, 15×15×15 k-mesh for the density of states): 15 s on 16 vCPUs (Intel Xeon)."]}}